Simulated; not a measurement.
{"film": "amorphous GeS₂", "gas": "H₂S", "bond": "Ge–S", "reaction": "Ge–S + H₂S → Ge–SH + H–S", "method": "Plane-wave PAW DFT in VASP 6.6.1, at Γ, in fixed periodic cells with one molecule and no spin. The learned potential PET-MAD, with D3(BJ), proposed paths from each bond's roomiest sides, chose the bonds that DFT repeats, and chose the optimiser's steps. r²SCAN+rVV10 converged every minimum and saddle on its own forces at 400 eV, and relaxed down both sides of each saddle. Vibrations, and the energies that an outcome or a doubt quotes, are also at those settings. The other energies are single points at those structures, at 600 eV and with harder PAW datasets for most non-metals, in r²SCAN+rVV10, r²SCAN, rev-vdW-DF2 and PBE0-D3(BJ), of which the last three may prefer other structures. The top and the products were also tried as a triplet and with opposed spins, in r²SCAN+rVV10.", "cells": "The film is modelled by 6 periodic cells, with no surface, which were chosen from 10 for a low energy and a wide gap. First a learned NEP potential quenched them from the melt at a median of about 0.5 K/ps under 0.3 GPa, and the learned PET-MAD-S 1.6 annealed those. r²SCAN, in an earlier build of our DFT code, then aged each by keeping whichever of over 100 local disturbances lowered it, and r²SCAN+rVV10 relaxed it to zero stress. This record uses 3 of them, with their atoms relaxed again in VASP.", "atoms_in_a_cell": {"Ge": 34, "S": 68}, "check_against_measurements": "These reactions missed our check against the literature, which is thin, and covers only H₂O and H₂ at Si–O, Ge–O, Si–Si and Si–N. With zero-point energies, r²SCAN+rVV10's lowest energies of reaction were 0.5 to 1.6 eV under four measured enthalpies, in silica, a sodium silicate and amorphous silicon, with one sign right. That mean error of 1.1 eV, or 530% of their size, misses both our first mark of 35% and the looser 0.3 eV that replaced it. Looking afterwards, we found each measured value between our lowest and typical ones, so these quickly made cells' most strained bonds are probably weaker than those that such measurements see. Only two of three measured orders were right, as H₂ came out harder to free from silicon than from its nitride. Two barriers met their mark of 25% on average, which says little: H₂'s release from silicon was 36% too high, and SiO₂'s typical barrier for H₂O matched a value that a model only extrapolates from the growth of cracks.", "known_errors": "In 14 such reactions of small molecules, all four functionals put the top too low against CCSD(T), by 0.16 to 0.23 eV on average (12 to 18%). So their agreement doesn't bound the error, and a rate may be 10³ to 10⁴ times too high at 25 °C, though tunnelling would raise the true one. Their energies of reaction were 0.03 to 0.05 eV off (4 to 8%). At 26 bonds in films, none of them a sulphide or selenide, our second DFT code agreed in r²SCAN+rVV10 to about 0.01 eV (1 to 2%). So did a 2×2×2 mesh, but for In₂O₃ and silicon's Si–Si, where it was 0.05 to 0.08 eV higher (3 to 13%). The search can miss the molecule's lowest pose near a bond, which leaves a barrier too low. The rest is by the learned potential. In a cell twice as wide, tops moved by 0.05 eV on average (3%) and products by 0.08 eV (13%), mostly down. The choice of random bonds leaves a typical value unsure by about 0.2 eV (11% of a top, and 27% of an energy of reaction), and a lowest value depends on these cells' few most strained bonds. In eight cases of silicon's compounds with no metal, a search with twice the effort moved no lowest or median top or energy of reaction by over 0.07 eV (7% of their mean size).", "definitions": "The molecule H–Y splits across one of the film's bonds M–X, to give M–Y and X–H. Here M is Ge, X is S, and Y is the molecule's S. Energies over the free gas include the strain of making room in a cell of fixed volume, which a surface would spare, and which can outweigh the bonds' own energies in a dense film or for a large molecule. The molecule reacts alone, inside the film. A second molecule, a surface, a charge or a radical can lower the barrier greatly. Other reactions, as where H goes to an atom that isn't bonded to M, weren't searched, and may be easier or end lower. These products too may lie lower once they have moved further apart. The top is the path's highest saddle, and the barrier counts from the lowest minimum found before it, which is usually the intact molecule near the bond or bound to M. Its way through the film to that minimum isn't included, and may be the slower step. The potential also proposed other forms of the molecule and of the products near the path's two ends, and the ways between those and the path weren't followed. The energy of reaction is that of the products' lowest form found. Where the film relaxed lower once the gas was taken away, energies count from that. Rates are for one bond, by harmonic transition-state theory, with no tunnelling or back reaction. Only the molecule, M, X and X's own H vibrate, none more softly than 60 cm⁻¹. A prefactor goes with the barrier as given, and so holds the zero-point term. The rate at 1 bar is the rate once there times the chance that a molecule is there, in equilibrium with an ideal gas, and free energies have each gas at 1 bar. The film needn't last at these temperatures.", "search": "The cells have 395 such bonds. The potential searched 24 at random, and 24 more whose tops or products were their cell's lowest in a quicker look at the rest. At the random ones it found a saddle at 21, the molecule splitting at another bond first at 2 and no path at 1. Those counts aren't DFT's.", "summary_eV": {"the lowest top over the free gas": {"r²SCAN+rVV10": -0.3, "r²SCAN": 0.01, "rev-vdW-DF2": -0.24, "PBE0-D3(BJ)": -0.35, "note": "M and X stay bonded."}, "the barrier at the bond with the lowest top": {"r²SCAN+rVV10": 0.82, "r²SCAN": 0.82, "rev-vdW-DF2": 0.78, "PBE0-D3(BJ)": 0.87, "note": "M and X stay bonded."}, "the lowest energy of reaction": {"r²SCAN+rVV10": -0.93, "r²SCAN": -0.63, "rev-vdW-DF2": -0.86, "PBE0-D3(BJ)": -1.04, "note": "M and X stay bonded."}, "a typical top over the free gas": {"r²SCAN+rVV10": 1.19, "r²SCAN": 1.52, "rev-vdW-DF2": 1.06, "PBE0-D3(BJ)": 1.18, "note": "It's over 3 bonds."}, "a typical barrier": {"r²SCAN+rVV10": 0.98, "r²SCAN": 0.98, "rev-vdW-DF2": 0.88, "PBE0-D3(BJ)": 1.07, "note": "It's over 3 bonds."}, "a typical energy of reaction": {"r²SCAN+rVV10": 0.33, "r²SCAN": 0.65, "rev-vdW-DF2": 0.29, "PBE0-D3(BJ)": 0.22, "note": "It's over 3 bonds."}}, "methods_agree_on": {"the sign of the lowest energy of reaction": true, "the sign of a typical energy of reaction": true, "the order of the bonds' tops": true, "the order of their energies of reaction": true}, "bonds": [{"cell": 1, "atoms_M_and_X": [10, 54], "chosen_for": "being typical", "outcome": "The path has one saddle. The barrier counts from another minimum of the molecule's, which lies 0.17 eV under the path's start. The products' lowest form is 0.29 eV under the path's own end.", "over_the_free_gas_and_the_bare_film_eV": {"before the top": {"r²SCAN+rVV10": 0.74, "r²SCAN": 1.07, "rev-vdW-DF2": 0.66, "PBE0-D3(BJ)": 0.67}, "top": {"r²SCAN+rVV10": 1.21, "r²SCAN": 1.55, "rev-vdW-DF2": 1.06, "PBE0-D3(BJ)": 1.14}, "products": {"r²SCAN+rVV10": 0.18, "r²SCAN": 0.5, "rev-vdW-DF2": 0.15, "PBE0-D3(BJ)": 0.03}}, "barrier_eV": {"r²SCAN+rVV10": 0.47, "r²SCAN": 0.48, "rev-vdW-DF2": 0.4, "PBE0-D3(BJ)": 0.48}, "r²SCAN+rVV10": {"zero-point_energies_to_add_eV": {"before the top": 0.09, "top": 0.04, "products": 0.08}, "top's_imaginary_wavenumber_with_the_rest_of_the_film_held_per_cm": 129, "bare_film": {"M's_neighbours_Å": "S 2.22, S 2.24, S 2.26, S 2.26", "X's_neighbours_Å": "Ge 2.23, Ge 2.26", "angles_at_X_from_M_degrees": [82], "distances_Å": {"M–X": 2.26}, "Bader_charges": {"M": 1.39, "X": -0.71}, "gap_at_Γ_eV": {"r²SCAN+rVV10": 1.96, "PBE0-D3(BJ)": 3.29}}, "before the top": {"distances_Å": {"M–X": 2.27, "M–Y": 3.99, "Y–H": 1.34, "X–H": 4.07}, "Bader_charges": {"M": 1.38, "X": -0.72, "Y": 0.0, "H": 0.01}, "Y's_neighbours_Å": "H 1.34, H 1.34", "gap_at_Γ_eV": {"r²SCAN+rVV10": 1.96, "PBE0-D3(BJ)": 3.29}}, "top": {"distances_Å": {"M–X": 2.91, "M–Y": 2.36, "Y–H": 1.39, "X–H": 2.11}, "Bader_charges": {"M": 1.37, "X": -0.82, "Y": -0.14, "H": 0.16}, "gap_at_Γ_eV": {"r²SCAN+rVV10": 1.97, "PBE0-D3(BJ)": 3.32}}, "products": {"distances_Å": {"M–X": 4.05, "M–Y": 2.21, "Y–H": 4.38, "X–H": 1.35}, "Bader_charges": {"M": 1.4, "X": -0.28, "Y": -0.36, "H": -0.02}, "Y's_neighbours_Å": "H 1.35, Ge 2.21", "gap_at_Γ_eV": {"r²SCAN+rVV10": 1.98, "PBE0-D3(BJ)": 3.32}}, "atoms_about_M_at_the_top_Å": "Ge(M) 0.00 0.00 0.00; S 1.67 -1.11 -0.95; S 0.79 1.45 1.54; S -0.71 1.46 -1.58; S(Y) -2.20 -0.84 0.17; H(H) -1.72 -2.02 0.73; H -2.32 -1.28 -1.15; S(X) 0.03 -2.24 1.87; Ge 1.39 -2.92 0.37", "rates": {"25 °C": {"log10_prefactor_per_s": 13.4, "log10_rate_once_there_per_s": 5.4, "log10_rate_at_1_bar_per_s": -16.5, "its_range_over_the_methods": [-22.2, -14.0], "free_energy_of_reaction_eV": 0.73}, "400 °C": {"log10_prefactor_per_s": 12.8, "log10_rate_once_there_per_s": 9.3, "log10_rate_at_1_bar_per_s": -4.9, "its_range_over_the_methods": [-7.4, -3.8], "free_energy_of_reaction_eV": 1.34}, "900 °C": {"log10_prefactor_per_s": 12.7, "log10_rate_once_there_per_s": 10.6, "log10_rate_at_1_bar_per_s": -0.7, "its_range_over_the_methods": [-2.2, -0.1], "free_energy_of_reaction_eV": 2.1}}}}, {"cell": 2, "atoms_M_and_X": [4, 55], "chosen_for": "being typical", "outcome": "The path has one saddle. The barrier counts from another minimum of the molecule's, which lies 0.08 eV under the path's start. The products' lowest form is 0.37 eV under the path's own end.", "over_the_free_gas_and_the_bare_film_eV": {"before the top": {"r²SCAN+rVV10": 0.32, "r²SCAN": 0.65, "rev-vdW-DF2": 0.3, "PBE0-D3(BJ)": 0.19}, "top": {"r²SCAN+rVV10": 1.36, "r²SCAN": 1.68, "rev-vdW-DF2": 1.22, "PBE0-D3(BJ)": 1.37}, "products": {"r²SCAN+rVV10": 0.64, "r²SCAN": 0.97, "rev-vdW-DF2": 0.58, "PBE0-D3(BJ)": 0.54}}, "barrier_eV": {"r²SCAN+rVV10": 1.04, "r²SCAN": 1.03, "rev-vdW-DF2": 0.92, "PBE0-D3(BJ)": 1.18}, "r²SCAN+rVV10": {"zero-point_energies_to_add_eV": {"before the top": 0.08, "top": -0.02, "products": 0.06}, "top's_imaginary_wavenumber_with_the_rest_of_the_film_held_per_cm": 692, "bare_film": {"M's_neighbours_Å": "S 2.21, S 2.25, S 2.25, S 2.27", "X's_neighbours_Å": "Ge 2.21, Ge 2.24", "angles_at_X_from_M_degrees": [98], "distances_Å": {"M–X": 2.21}, "Bader_charges": {"M": 1.34, "X": -0.7}, "gap_at_Γ_eV": {"r²SCAN+rVV10": 1.5, "PBE0-D3(BJ)": 2.79}}, "before the top": {"distances_Å": {"M–X": 2.19, "M–Y": 4.41, "Y–H": 1.34, "X–H": 2.72}, "Bader_charges": {"M": 1.35, "X": -0.71, "Y": 0.03, "H": -0.02}, "Y's_neighbours_Å": "H 1.34, H 1.34", "gap_at_Γ_eV": {"r²SCAN+rVV10": 1.41, "PBE0-D3(BJ)": 2.69}}, "top": {"distances_Å": {"M–X": 2.49, "M–Y": 2.44, "Y–H": 1.69, "X–H": 1.57}, "Bader_charges": {"M": 1.3, "X": -0.64, "Y": -0.27, "H": 0.25}, "gap_at_Γ_eV": {"r²SCAN+rVV10": 1.48, "PBE0-D3(BJ)": 2.77}}, "products": {"distances_Å": {"M–X": 3.23, "M–Y": 2.24, "Y–H": 4.49, "X–H": 1.35}, "Bader_charges": {"M": 1.34, "X": -0.31, "Y": -0.32, "H": -0.02}, "Y's_neighbours_Å": "H 1.35, Ge 2.24", "gap_at_Γ_eV": {"r²SCAN+rVV10": 1.46, "PBE0-D3(BJ)": 2.74}}, "atoms_about_M_at_the_top_Å": "Ge(M) 0.00 0.00 0.00; S 1.30 -1.67 0.88; S -2.34 -0.06 -0.14; S -0.38 -0.17 -2.32; S(Y) -0.09 1.33 2.04; H(H) 0.91 2.10 0.92; S(X) 1.75 1.74 -0.35; H 0.95 0.66 2.56; Ge 0.97 2.58 -2.30", "rates": {"25 °C": {"log10_prefactor_per_s": 14.1, "log10_rate_once_there_per_s": -3.6, "log10_rate_at_1_bar_per_s": -17.9, "its_range_over_the_methods": [-23.3, -15.5], "free_energy_of_reaction_eV": 1.13}, "400 °C": {"log10_prefactor_per_s": 13.2, "log10_rate_once_there_per_s": 5.4, "log10_rate_at_1_bar_per_s": -5.2, "its_range_over_the_methods": [-7.6, -4.1], "free_energy_of_reaction_eV": 1.67}, "900 °C": {"log10_prefactor_per_s": 13.0, "log10_rate_once_there_per_s": 8.5, "log10_rate_at_1_bar_per_s": -0.6, "its_range_over_the_methods": [-1.9, 0.0], "free_energy_of_reaction_eV": 2.33}}}}, {"cell": 2, "atoms_M_and_X": [33, 52], "chosen_for": "a low top", "outcome": "The path has one saddle. The barrier counts from another minimum of the molecule's, which lies 0.06 eV under the path's start. M and X stay bonded in the products.", "over_the_free_gas_and_the_bare_film_eV": {"before the top": {"r²SCAN+rVV10": -1.12, "r²SCAN": -0.81, "rev-vdW-DF2": -1.02, "PBE0-D3(BJ)": -1.22}, "top": {"r²SCAN+rVV10": -0.3, "r²SCAN": 0.01, "rev-vdW-DF2": -0.24, "PBE0-D3(BJ)": -0.35}, "products": {"r²SCAN+rVV10": -0.93, "r²SCAN": -0.63, "rev-vdW-DF2": -0.86, "PBE0-D3(BJ)": -1.04}}, "barrier_eV": {"r²SCAN+rVV10": 0.82, "r²SCAN": 0.82, "rev-vdW-DF2": 0.78, "PBE0-D3(BJ)": 0.87}, "r²SCAN+rVV10": {"zero-point_energies_to_add_eV": {"before the top": 0.09, "top": -0.01, "products": 0.06}, "top's_imaginary_wavenumber_with_the_rest_of_the_film_held_per_cm": 902, "bare_film": {"M's_neighbours_Å": "S 2.14, S 2.14, S 2.15", "X's_neighbours_Å": "Ge 2.15, Ge 2.31", "angles_at_X_from_M_degrees": [105], "distances_Å": {"M–X": 2.15}, "Bader_charges": {"M": 1.31, "X": -0.62}, "gap_at_Γ_eV": {"r²SCAN+rVV10": 1.5, "PBE0-D3(BJ)": 2.79}}, "before the top": {"distances_Å": {"M–X": 2.2, "M–Y": 2.43, "Y–H": 1.35, "X–H": 4.52}, "Bader_charges": {"M": 1.38, "X": -0.68, "Y": 0.02, "H": 0.06}, "Y's_neighbours_Å": "H 1.35, H 1.39, Ge 2.43", "gap_at_Γ_eV": {"r²SCAN+rVV10": 1.75, "PBE0-D3(BJ)": 3.06}}, "top": {"distances_Å": {"M–X": 2.34, "M–Y": 2.31, "Y–H": 1.76, "X–H": 1.6}, "Bader_charges": {"M": 1.36, "X": -0.59, "Y": -0.23, "H": 0.26}, "gap_at_Γ_eV": {"r²SCAN+rVV10": 1.7, "PBE0-D3(BJ)": 3.01}}, "products": {"distances_Å": {"M–X": 2.4, "M–Y": 2.18, "Y–H": 3.17, "X–H": 1.36}, "Bader_charges": {"M": 1.38, "X": -0.35, "Y": -0.44, "H": 0.11}, "Y's_neighbours_Å": "H 1.39, Ge 2.18", "gap_at_Γ_eV": {"r²SCAN+rVV10": 1.66, "PBE0-D3(BJ)": 2.95}}, "atoms_about_M_at_the_top_Å": "Ge(M) 0.00 0.00 0.00; S 0.11 -1.94 -0.97; S -1.41 1.46 -0.79; S(Y) 0.07 -0.13 2.30; H(H) 1.53 0.58 1.63; S(X) 2.11 0.99 0.19; H -0.58 1.06 2.38; Ge 3.71 -0.68 -0.04", "rates": {"25 °C": {"log10_prefactor_per_s": 14.1, "log10_rate_once_there_per_s": 0.3, "log10_rate_at_1_bar_per_s": 0.3, "its_range_over_the_methods": [-0.5, 1.0], "free_energy_of_reaction_eV": -0.4}, "400 °C": {"log10_prefactor_per_s": 13.4, "log10_rate_once_there_per_s": 7.3, "log10_rate_at_1_bar_per_s": 6.7, "its_range_over_the_methods": [4.5, 6.7], "free_energy_of_reaction_eV": 0.22}, "900 °C": {"log10_prefactor_per_s": 13.3, "log10_rate_once_there_per_s": 9.7, "log10_rate_at_1_bar_per_s": 6.1, "its_range_over_the_methods": [4.8, 6.3], "free_energy_of_reaction_eV": 1.0}}}}, {"cell": 2, "atoms_M_and_X": [33, 93], "chosen_for": "a low top", "outcome": "The path has one saddle. The products' lowest form is 0.12 eV under the path's own end. M and X stay bonded in the products.", "over_the_free_gas_and_the_bare_film_eV": {"before the top": {"r²SCAN+rVV10": -1.12, "r²SCAN": -0.81, "rev-vdW-DF2": -1.01, "PBE0-D3(BJ)": -1.22}, "top": {"r²SCAN+rVV10": -0.24, "r²SCAN": 0.07, "rev-vdW-DF2": -0.21, "PBE0-D3(BJ)": -0.31}, "products": {"r²SCAN+rVV10": -0.91, "r²SCAN": -0.61, "rev-vdW-DF2": -0.84, "PBE0-D3(BJ)": -1.02}}, "barrier_eV": {"r²SCAN+rVV10": 0.88, "r²SCAN": 0.88, "rev-vdW-DF2": 0.8, "PBE0-D3(BJ)": 0.91}, "r²SCAN+rVV10": {"zero-point_energies_to_add_eV": {"before the top": 0.09, "top": 0.0, "products": 0.06}, "top's_imaginary_wavenumber_with_the_rest_of_the_film_held_per_cm": 962, "bare_film": {"M's_neighbours_Å": "S 2.14, S 2.14, S 2.15", "X's_neighbours_Å": "Ge 2.14, Ge 2.34", "angles_at_X_from_M_degrees": [100], "distances_Å": {"M–X": 2.14}, "Bader_charges": {"M": 1.31, "X": -0.66}, "gap_at_Γ_eV": {"r²SCAN+rVV10": 1.5, "PBE0-D3(BJ)": 2.79}}, "before the top": {"distances_Å": {"M–X": 2.19, "M–Y": 2.43, "Y–H": 1.39, "X–H": 3.51}, "Bader_charges": {"M": 1.38, "X": -0.72, "Y": 0.02, "H": 0.12}, "Y's_neighbours_Å": "H 1.35, H 1.39, Ge 2.43", "gap_at_Γ_eV": {"r²SCAN+rVV10": 1.74, "PBE0-D3(BJ)": 3.06}}, "top": {"distances_Å": {"M–X": 2.31, "M–Y": 2.31, "Y–H": 1.69, "X–H": 1.66}, "Bader_charges": {"M": 1.36, "X": -0.62, "Y": -0.27, "H": 0.24}, "gap_at_Γ_eV": {"r²SCAN+rVV10": 1.8, "PBE0-D3(BJ)": 3.12}}, "products": {"distances_Å": {"M–X": 2.4, "M–Y": 2.17, "Y–H": 4.6, "X–H": 1.35}, "Bader_charges": {"M": 1.38, "X": -0.32, "Y": -0.43, "H": 0.05}, "Y's_neighbours_Å": "H 1.39, Ge 2.17", "gap_at_Γ_eV": {"r²SCAN+rVV10": 1.66, "PBE0-D3(BJ)": 2.96}}, "atoms_about_M_at_the_top_Å": "Ge(M) 0.00 0.00 0.00; S -1.45 1.53 -0.58; S 1.93 0.93 0.48; H(H) -0.20 -2.26 0.13; S(Y) -0.66 -1.54 1.59; S(X) 0.15 -1.81 -1.43; H -1.91 -1.61 1.02; Ge -2.04 -1.81 -2.21", "rates": {"25 °C": {"log10_prefactor_per_s": 13.9, "log10_rate_once_there_per_s": -1.0, "log10_rate_at_1_bar_per_s": -1.0, "its_range_over_the_methods": [-1.4, 0.3], "free_energy_of_reaction_eV": -0.38}, "400 °C": {"log10_prefactor_per_s": 13.2, "log10_rate_once_there_per_s": 6.6, "log10_rate_at_1_bar_per_s": 6.0, "its_range_over_the_methods": [3.8, 6.2], "free_energy_of_reaction_eV": 0.23}, "900 °C": {"log10_prefactor_per_s": 13.0, "log10_rate_once_there_per_s": 9.2, "log10_rate_at_1_bar_per_s": 5.6, "its_range_over_the_methods": [4.2, 5.9], "free_energy_of_reaction_eV": 0.99}}}}, {"cell": 3, "atoms_M_and_X": [24, 37], "chosen_for": "being typical", "outcome": "The path has one saddle. The barrier counts from another minimum of the molecule's, which lies 0.08 eV under the path's start.", "over_the_free_gas_and_the_bare_film_eV": {"before the top": {"r²SCAN+rVV10": -0.42, "r²SCAN": -0.1, "rev-vdW-DF2": -0.4, "PBE0-D3(BJ)": -0.53}, "top": {"r²SCAN+rVV10": 1.0, "r²SCAN": 1.32, "rev-vdW-DF2": 0.91, "PBE0-D3(BJ)": 1.03}, "products": {"r²SCAN+rVV10": 0.16, "r²SCAN": 0.48, "rev-vdW-DF2": 0.14, "PBE0-D3(BJ)": 0.09}}, "barrier_eV": {"r²SCAN+rVV10": 1.42, "r²SCAN": 1.43, "rev-vdW-DF2": 1.31, "PBE0-D3(BJ)": 1.56}, "r²SCAN+rVV10": {"zero-point_energies_to_add_eV": {"before the top": 0.07, "top": -0.03, "products": 0.07}, "top's_imaginary_wavenumber_with_the_rest_of_the_film_held_per_cm": 638, "bare_film": {"M's_neighbours_Å": "S 2.22, S 2.22, S 2.23, S 2.24", "X's_neighbours_Å": "Ge 2.22, Ge 2.23", "angles_at_X_from_M_degrees": [106], "distances_Å": {"M–X": 2.22}, "Bader_charges": {"M": 1.41, "X": -0.7}, "gap_at_Γ_eV": {"r²SCAN+rVV10": 1.73, "PBE0-D3(BJ)": 3.0}}, "before the top": {"distances_Å": {"M–X": 2.22, "M–Y": 3.71, "Y–H": 1.35, "X–H": 4.28}, "Bader_charges": {"M": 1.41, "X": -0.68, "Y": 0.01, "H": 0.02}, "Y's_neighbours_Å": "H 1.35, H 1.35", "gap_at_Γ_eV": {"r²SCAN+rVV10": 1.77, "PBE0-D3(BJ)": 3.05}}, "top": {"distances_Å": {"M–X": 2.69, "M–Y": 2.41, "Y–H": 1.56, "X–H": 1.71}, "Bader_charges": {"M": 1.36, "X": -0.69, "Y": -0.26, "H": 0.24}, "gap_at_Γ_eV": {"r²SCAN+rVV10": 1.65, "PBE0-D3(BJ)": 2.91}}, "products": {"distances_Å": {"M–X": 3.31, "M–Y": 2.2, "Y–H": 2.73, "X–H": 1.35}, "Bader_charges": {"M": 1.4, "X": -0.32, "Y": -0.36, "H": 0.01}, "Y's_neighbours_Å": "H 1.35, Ge 2.20", "gap_at_Γ_eV": {"r²SCAN+rVV10": 1.76, "PBE0-D3(BJ)": 3.03}}, "atoms_about_M_at_the_top_Å": "Ge(M) 0.00 0.00 0.00; S -2.05 0.32 0.76; S 0.16 1.91 -1.25; S -0.41 -1.58 -1.62; S(Y) 1.56 0.97 1.56; H(H) 1.55 -0.53 1.97; S(X) 0.65 -1.97 1.72; H 2.61 0.91 0.68; Ge -1.97 2.12 -0.64; Ge 2.10 -3.18 0.59", "rates": {"25 °C": {"log10_prefactor_per_s": 13.8, "log10_rate_once_there_per_s": -10.1, "log10_rate_at_1_bar_per_s": -11.6, "its_range_over_the_methods": [-17.1, -10.1], "free_energy_of_reaction_eV": 0.69}, "400 °C": {"log10_prefactor_per_s": 13.0, "log10_rate_once_there_per_s": 2.4, "log10_rate_at_1_bar_per_s": -2.4, "its_range_over_the_methods": [-4.8, -1.7], "free_energy_of_reaction_eV": 1.28}, "900 °C": {"log10_prefactor_per_s": 12.7, "log10_rate_once_there_per_s": 6.6, "log10_rate_at_1_bar_per_s": 1.0, "its_range_over_the_methods": [-0.4, 1.4], "free_energy_of_reaction_eV": 2.01}}}}, {"cell": 3, "atoms_M_and_X": [27, 40], "chosen_for": "low products", "outcome": "The path has one saddle. The products' lowest form is 0.76 eV under the path's own end. M and X are still bonded at the path's end, so any barrier to their parting isn't included.", "over_the_free_gas_and_the_bare_film_eV": {"before the top": {"r²SCAN+rVV10": 0.38, "r²SCAN": 0.71, "rev-vdW-DF2": 0.4, "PBE0-D3(BJ)": 0.25}, "top": {"r²SCAN+rVV10": 0.82, "r²SCAN": 1.15, "rev-vdW-DF2": 0.8, "PBE0-D3(BJ)": 0.74}, "products": {"r²SCAN+rVV10": -0.19, "r²SCAN": 0.13, "rev-vdW-DF2": -0.01, "PBE0-D3(BJ)": -0.29}}, "barrier_eV": {"r²SCAN+rVV10": 0.44, "r²SCAN": 0.45, "rev-vdW-DF2": 0.4, "PBE0-D3(BJ)": 0.49}, "r²SCAN+rVV10": {"zero-point_energies_to_add_eV": {"before the top": 0.12, "top": 0.0, "products": 0.06}, "top's_imaginary_wavenumber_with_the_rest_of_the_film_held_per_cm": 596, "bare_film": {"M's_neighbours_Å": "S 2.41, S 2.42", "X's_neighbours_Å": "Ge 2.18, Ge 2.42", "angles_at_X_from_M_degrees": [89], "distances_Å": {"M–X": 2.42}, "Bader_charges": {"M": 0.89, "X": -0.76}, "gap_at_Γ_eV": {"r²SCAN+rVV10": 1.73, "PBE0-D3(BJ)": 3.0}}, "before the top": {"distances_Å": {"M–X": 2.41, "M–Y": 2.51, "Y–H": 1.35, "X–H": 2.48}, "Bader_charges": {"M": 0.88, "X": -0.8, "Y": 0.07, "H": 0.04}, "Y's_neighbours_Å": "H 1.35, H 1.35, Ge 2.51", "gap_at_Γ_eV": {"r²SCAN+rVV10": 1.79, "PBE0-D3(BJ)": 3.1}}, "top": {"distances_Å": {"M–X": 2.69, "M–Y": 2.41, "Y–H": 1.72, "X–H": 1.56}, "Bader_charges": {"M": 0.88, "X": -0.65, "Y": -0.29, "H": 0.23}, "gap_at_Γ_eV": {"r²SCAN+rVV10": 1.83, "PBE0-D3(BJ)": 3.12}}, "products": {"distances_Å": {"M–X": 5.4, "M–Y": 2.29, "Y–H": 4.6, "X–H": 1.36}, "Bader_charges": {"M": 0.71, "X": -0.37, "Y": -0.41, "H": 0.04}, "Y's_neighbours_Å": "H 1.34, Ge 2.29", "other_bonds_changed": {"made": {"Ge–Ge(M)": 1}}, "gap_at_Γ_eV": {"r²SCAN+rVV10": 1.4, "PBE0-D3(BJ)": 2.7}}, "atoms_about_M_at_the_top_Å": "Ge(M) 0.00 0.00 0.00; S 0.27 0.30 2.24; S(Y) -0.79 -2.25 -0.32; H(H) -2.01 -1.13 -0.76; S(X) -2.68 0.15 -0.18; H -1.50 -2.35 0.82; Ge -2.32 1.87 -1.48", "rates": {"25 °C": {"log10_prefactor_per_s": 14.9, "log10_rate_once_there_per_s": 7.5, "log10_rate_at_1_bar_per_s": -9.1, "its_range_over_the_methods": [-14.7, -7.6], "free_energy_of_reaction_eV": 0.33}, "400 °C": {"log10_prefactor_per_s": 14.0, "log10_rate_once_there_per_s": 10.7, "log10_rate_at_1_bar_per_s": -1.4, "its_range_over_the_methods": [-3.9, -0.7], "free_energy_of_reaction_eV": 0.89}, "900 °C": {"log10_prefactor_per_s": 13.8, "log10_rate_once_there_per_s": 11.9, "log10_rate_at_1_bar_per_s": 1.5, "its_range_over_the_methods": [0.1, 1.9], "free_energy_of_reaction_eV": 1.59}}}}], "run_times": ["r²SCAN+rVV10 relaxation of the film alone, in VASP, 3 runs (102 atoms): 590 to 941 s each on 16 vCPUs (AMD EPYC).", "a search for the reaction's paths with the learned potential PET-MAD and D3(BJ), 3 runs (105 atoms): 3,637 to 4,394 s each on 8 vCPUs (AMD EPYC, Intel Xeon).", "r²SCAN+rVV10 search for the saddle and its two sides, in VASP, with the learned potential PET-MAD choosing the steps, 6 runs (105 atoms): 5,310 to 7,894 s each on 16 vCPUs (AMD EPYC, Intel Xeon).", "r²SCAN+rVV10 relaxation of the products, in VASP, with the learned potential PET-MAD choosing the steps, 6 runs (105 atoms): 599 to 7,022 s each on 16 vCPUs (AMD EPYC, Intel Xeon).", "single points in r²SCAN+rVV10, then rev-vdW-DF2, then r²SCAN, then PBE0-D3(BJ), in VASP, 22 runs (3 to 105 atoms): 213 to 8,241 s each on 16 vCPUs (AMD EPYC, Intel Xeon).", "r²SCAN+rVV10 vibrations of the reacting atoms, by finite differences, in VASP, 24 runs (102 to 105 atoms): 2,001 to 6,559 s each on 16 vCPUs (AMD EPYC, Intel Xeon).", "r²SCAN+rVV10 single points with no spin, opposed spins and as a triplet, in VASP, 12 runs (105 atoms): 1,660 to 7,245 s each on 16 vCPUs (AMD EPYC, Intel Xeon).", "r²SCAN+rVV10 relaxation of the film once the gas is taken out, in VASP, with the learned potential PET-MAD choosing the steps, 6 runs (102 atoms): 1,062 to 2,018 s each on 16 vCPUs (AMD EPYC, Intel Xeon).", "r²SCAN+rVV10 relaxation and vibrations of the free gas, in VASP (3 atoms): 383 s on 16 vCPUs (AMD EPYC)."]}